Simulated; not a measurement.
{"formula": "MgNi3C", "space_group": "Pm-3m", "property": "relaxed structure and ground state", "method": {"name": "LAK", "program": "VASP 6.6.1", "in_general": "The crystal is relaxed with density functional theory in VASP, a plane-wave PAW code, using LAK, a meta-GGA functional, with spin. DFT starts from a learned potential's guess (PET-MAD or PET-OMat) where that lies near the starting structure, and from the starting structure too where the guess goes far. A few collinear magnetic orders are tried wherever a moment survives, and the relaxation keeps the starting symmetry unless such an order lowers it. All this is at 0 K, for perfectly ordered crystals, without zero-point energy, spin–orbit coupling, a Hubbard U or long-range dispersion forces. VASP gives the energies, forces and stresses, and our own optimiser moves the atoms and the cell, with the stress corrected for the finite cutoff."}, "structure": {"cell": {"a": 3.83}, "sites": [["Mg", "1a", 0, 0, 0], ["Ni", "3c", 0, 0.5, 0.5], ["C", "1b", 0.5, 0.5, 0.5]], "relaxed_in": "LAK", "starting_structure": "a calculated one from the Materials Project", "before_relaxation": {"space_group": "Pm-3m", "cell": {"a": 3.784}, "sites": [["Mg", "1a", 0, 0, 0], ["Ni", "3c", 0, 0.5, 0.5], ["C", "1b", 0.5, 0.5, 0.5]]}}, "values": {"volume_Å3_per_atom": 11.23, "density_g_per_cm3": 6.28, "formation_energy_eV_per_atom": -0.002, "band_gap_eV": 0.0, "magnetic_order": "ferrimagnetic", "net_spin_moment_μB_per_formula_unit": 0.34, "largest_atomic_spin_moment_μB": 0.39}, "notes_on_the_results": {"notes": ["Relaxed MgNi₃C: space group Pm-3m, 5 atoms in the primitive cell, 11.23 Å³ per atom, 6.28 g/cm³", "Neighbours: Mg has 12 Ni at 2.71 Å [cuboctahedron]. Ni has 2 C at 1.91 Å (180° apart), 4 Mg at 2.71 Å and 8 Ni at 2.71 Å. C has 6 Ni at 1.91 Å [CNi₆ octahedron]. The shortest Mg–Mg distance is 3.83 Å.", "Formation energy: −0.002 eV per atom, from hcp Mg (space group P6_3/mmc), ferromagnetic fcc Ni (space group Fm-3m) and graphite (space group P6_3/mmc).", "Magnetism: ferrimagnetic, with a net moment of 0.34 μB per formula unit (μ₀M = 0.071 T). Spins are opposed in 2/3 of the Ni–Ni pairs at 2.71 Å and in none at 3.83 Å. The moments within atomic spheres, whose radii are about 0.4 of each atom's shortest bond and so grow with it, are Ni 0.37 and −0.39 μB. DFT often gives a metal weak moments that the real one lacks, so these may not be real.", "This is the lowest state found from six collinear starts. On the structure relaxed from parallel spins, rougher runs with fewer k-points give the states these energies in meV per Ni, by the share of Ni–Ni pairs that are opposed: this order (2/3 at 2.71 Å), −5.0; parallel, 0; no moments, +7.6. With each relaxed and with the full k-points, this state lies 4.1 meV per Ni below parallel spins.", "This order strains the crystal by up to 0.6%, which is averaged out in the structure above.", "Band gap (LAK): none, so it is a metal. The density of states at the Fermi level, averaged over about 0.1 eV, is 0.61 per eV per atom. Its spin polarisation is 6%, in favour of the majority spin."], "on_the_method": {"caveats": ["Its ground state is ferrimagnetic by opposed spins, unequal in size or number, on sites that are all alike in the starting structure."]}}, "run_times": {"this_calculation": ["VASP, LAK single point, 11 runs: from 23 s (5 atoms, 500 k-points, light settings) to 7.3 min (10 atoms, 216 k-points, spin-polarised, light settings) on 4 vCPUs, summing to 30 min.", "The learned potential PET-OMat, finite-difference Hessian to precondition DFT's relaxation, 2 runs (5 atoms): 9 to 10 s each on 4 vCPUs (AMD EPYC).", "VASP, LAK relaxation (5 atoms, 500 k-points, spin-polarised, 3 steps): 7.3 min on 4 vCPUs (Intel Xeon).", "VASP, LAK relaxation (5 atoms, 500 k-points, spin-polarised, 3 steps): 4.5 min on 16 vCPUs (AMD EPYC).", "VASP, LAK single point with band energies (5 atoms, 810 k-points, bands at 193 k-points, spin-polarised): 3.2 min on 16 vCPUs (Intel Xeon).", "Together these used 4.6 vCPU-hours."]}}